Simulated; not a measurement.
{"formula": "LaYCu", "space_group": "I4mm", "property": "plasma frequency and Fermi velocity", "method": {"name": "r²SCAN", "program": "The DFT code and BoltzTraP2 26.3.1", "known_error": "In our tests on 28 metals, its plasma frequencies missed the measured ones by 13% in the median and were mostly too high, most of all in the magnets Fe and FeSn, at 1.7 and 2.6 times the measured."}, "notes": ["BoltzTraP2 interpolated the bands from 244 irreducible k-points. The sums over the Fermi surface are at 300 K, without spin–orbit coupling. The plasma frequency is Drude's, unscreened. All electrons are taken to have one mean free path λ, which isn't calculated. Correlations that make electrons heavier are left out."], "structure": {"cell": {"a": 3.566, "c": 12.899}, "sites": [["La", "2a", 0, 0, 0], ["Y", "2a", 0, 0, 0.2665], ["Cu", "2a", 0, 0, 0.6529]], "relaxed_in": "r²SCAN", "starting_structure": "a calculated one from the Alexandria database"}, "values": {"plasma_frequency_eV": 3.07, "rms_fermi_velocity_1e5_m_per_s": 3.02, "resistivity_times_mean_free_path_1e-16_ohm_m2": 17.9, "lowest_plasma_frequency_eV": 2.2, "highest_plasma_frequency_eV": 3.42, "resistivity_times_mean_free_path_along_best_axis_1e-16_ohm_m2": 15.0, "resistivity_times_mean_free_path_along_worst_axis_1e-16_ohm_m2": 28.8}, "ground_state": {"method": "r²SCAN", "program": "dft", "energy_above_hull_meV_per_atom": 80, "magnetic_order": "none"}, "notes_on_the_results": {"notes": ["The plasma frequency is 3.42 eV in the ab plane and 2.20 along c, with a root mean square of 3.07. On their own k-mesh, these sums have 1.08 states per eV and atom at the Fermi level.", "The resistivity times λ is 15.0 × 10⁻¹⁶ Ω m² in the ab plane and 28.8 along c, with a harmonic mean of 17.9."]}, "run_times": {"this_property": ["r²SCAN single point with band energies, 3 runs (3 atoms, 512 k-points): from 10 s (bands at 100 k-points) to 19 s (bands at 320 k-points) on 4 vCPUs (AMD EPYC), summing to 41 s.", "BoltzTraP2, band interpolation and Boltzmann transport, 2 runs (3 atoms): 4 s (3 bands, 100 irreducible k-points) and 5 s (4 bands, 244 irreducible k-points) on 4 vCPUs (Intel Xeon).", "Together these used 3.3 vCPU-minutes."]}}